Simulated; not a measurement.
{"material": "amorphous SiO₂/largely crystalline HfO₂ with an oxide layer of 75% Lu and 25% Sr", "family": "dipole layers between amorphous silica and largely crystalline hafnia", "design": {"dopant": "Lu", "codopant": "Sr", "share": 25}, "added_cations_1e14_per_cm2": {"Lu": 5.44, "Sr": 1.81}, "method": "Learned potentials made this structure. NEP89 quenched the two films, and PET-MAD relaxed them, and then, with every mass set to 25 u, melted the middle of the stack at 5000 K, held it at 3200 K for 4.5 ps, cooled it to 1400 K in 9 ps and then to 100 K, and relaxed it. r²SCAN at 500 eV (PAW, Γ point, dipole correction) then relaxed it for up to 12 steps, towards 0.12 eV/Å. Atoms tagged 0 stayed where the potentials put them, and those tagged 2 moved as one body. The undoped stacks' and crystalline oxides' values were calculated beforehand in the DFT code, with the same PAW files. A threshold shift is the vacuum step of a blank, which is the same stack with a layer of HfO₂, less this stack's.", "check_against_measurements": "This method missed its check: for six elements, differences between mean shifts were 0.32 V off, where 0.25 was allowed and predicting no change gives 0.44. That supports a large change's direction, and not its size. The other quantities are unchecked. No measured shift was compared for Lu. Measured with Sr alone, in other stacks: the most negative of five caps of unknown dose (Kirsch et al., Applied Physics Letters, 2008), whose shifts were 0.25 to 0.6 V in size (Sivasubramani et al., VLSI Symposium 2007).", "limits": "There is no silicon channel, gate metal or fixed charge, and the layer was put at the interface by hand. The potentials have no explicit long-range electrostatics. PET-MAD's energies favour large dipoles more than r²SCAN's do, so it probably exaggerates differences between layers. The slab's free faces can set its gap. The melt's height is fixed by an assumed volume for each oxide, which the added thickness mostly repeats.", "note": "This is one small glass. Its step scatters from glass to glass by 0.6 to 1.2 V, depending on the layer, so only the mean of many is a prediction. A state's shares are as the DFT code divides it among the atoms, and another division would give other shares.", "zero_of_the_shifts": "The blank only adds HfO₂ to HfO₂, which should shift nothing, yet its vacuum step lies 0.26 ± 0.05 V from that of the stack with no layer, for an unknown cause. So the zero of these shifts is unsure by about that much, and those from the blank were mostly more negative than the measured ones.", "threshold_shift_of_all_cells_V": {"mean": -0.418, "standard_error": 0.079, "cells": 126, "mean_from_the_stack_with_no_layer": -0.154}, "r2SCAN": {"vacuum_step_hafnia_less_silica_eV": -0.119, "slab_gap_eV": 3.69, "highest_filled_state_shares": {"O": 0.95, "Si": 0.0, "Hf": 0.05, "Lu": 0.0, "Sr": 0.0}, "lowest_empty_state_shares": {"O": 0.54, "Si": 0.1, "Hf": 0.25, "Lu": 0.1, "Sr": 0.01}, "threshold_shift_V": -1.473, "largest_force_left_eV_per_angstrom": 0.106, "dopants": {"Lu": {"effective_coordination_number": 4.94, "oxygen_bond_angstrom": 2.183, "share_of_its_oxygens_on_Si": 0.58, "share_of_its_oxygens_on_Hf": 0.62}, "Sr": {"effective_coordination_number": 5.74, "oxygen_bond_angstrom": 2.617, "share_of_its_oxygens_on_Si": 0.46, "share_of_its_oxygens_on_Hf": 0.62}}, "Si_O_Si_bridges": 40, "oxygens_on_one_Si": 16, "O_O_bonds": 0}, "structure_from_the_learned_potentials": {"cell_angstrom": [10.5, 10.5, 29.0], "elements": "O O O Si O O Si O O Si Si Si O O Si Si O Si O Si O Si Si Si O O Si O Si O O O Si Si O O Si O O Si O O Si O O O O O O O O O O Si O Si Si O O Si O O O O O O O O Si O O O O O O O Hf Hf Hf Hf Hf Hf O Hf O Hf O O O O Hf O Hf O O O Hf O O Hf O O O O O O Hf Hf O O O O Hf Hf O O O O O O O O O O Hf O O O O O Hf Hf Hf Hf O Hf O Hf O O O O O Hf Lu O O Lu O O O O O O Sr Sr O O Lu Lu Lu Lu O", "tags": "1001000010000011101111011111001000101000010000101111001100011000011101012112222121111112122211222211221111112121212121112122212122112222121212211111111111111111111", "positions_angstrom": [[10.063, 9.898, 11.413], [1.394, 6.51, 7.42], [8.62, 4.161, 5.163], [0.955, 6.015, 10.717], [8.257, 10.079, 8.702], [5.277, 7.773, 5.634], [3.845, 8.242, 6.202], [9.301, 0.424, 6.601], [3.388, 7.413, 13.617], [4.896, 7.31, 8.913], [1.675, 0.043, 8.788], [8.517, 4.153, 8.291], [9.757, 8.275, 7.334], [2.667, 0.768, 7.751], [7.193, 9.235, 9.776], [7.463, 4.806, 15.191], [6.423, 4.878, 13.995], [6.628, 7.547, 6.488], [4.571, 5.934, 9.652], [1.049, 0.018, 11.701], [3.921, 3.031, 9.898], [7.65, 7.342, 11.847], [4.367, 3.67, 6.205], [1.862, 7.908, 13.199], [7.405, 10.276, 11.085], [8.541, 3.268, 12.065], [8.897, 4.626, 11.283], [7.971, 7.916, 10.333], [2.022, 5.938, 6.037], [6.277, 7.185, 8.055], [6.094, 7.215, 12.091], [3.202, 4.806, 6.071], [3.911, 0.792, 6.741], [8.727, 9.536, 7.252], [6.322, 2.2, 9.784], [3.847, 7.892, 7.806], [8.65, 9.951, 12.201], [3.892, 2.138, 5.782], [4.679, 3.568, 7.795], [0.535, 7.675, 8.14], [0.061, 2.708, 6.331], [8.524, 3.556, 15.059], [7.195, 4.681, 5.833], [7.486, 8.92, 6.42], [1.434, 8.998, 8.384], [0.747, 5.16, 5.321], [1.31, 8.014, 14.731], [3.81, 9.864, 5.96], [0.272, 7.014, 9.623], [5.58, 8.767, 9.659], [8.421, 5.952, 12.081], [0.905, 1.446, 12.389], [7.202, 4.192, 7.371], [10.064, 4.243, 5.982], [8.297, 8.505, 12.85], [3.706, 4.633, 10.281], [5.148, 2.332, 8.723], [7.341, 6.294, 5.772], [0.371, 0.977, 8.587], [2.375, 0.709, 15.881], [2.007, 0.135, 10.365], [2.702, 7.331, 5.448], [9.688, 4.899, 7.434], [8.979, 2.593, 8.407], [5.714, 4.137, 5.355], [2.206, 5.216, 10.061], [4.021, 4.6, 11.862], [8.264, 4.717, 9.772], [9.943, 1.676, 7.456], [1.306, 6.872, 12.073], [5.21, 1.019, 7.736], [1.857, 9.411, 12.588], [9.956, 0.851, 23.837], [4.375, 4.37, 17.909], [9.671, 1.484, 16.218], [1.207, 3.244, 21.822], [2.959, 4.662, 22.303], [1.206, 1.999, 23.409], [8.212, 7.244, 23.412], [0.746, 8.263, 19.78], [6.459, 4.663, 22.302], [8.359, 5.209, 19.598], [2.504, 5.908, 16.05], [8.234, 8.533, 19.478], [2.924, 4.75, 20.056], [2.012, 3.791, 15.757], [0.616, 4.121, 14.523], [8.218, 8.493, 21.83], [8.758, 4.101, 18.032], [1.208, 5.772, 22.022], [9.959, 9.908, 22.315], [1.21, 8.494, 21.829], [1.287, 3.367, 19.651], [3.163, 2.19, 19.758], [9.962, 8.54, 23.792], [2.958, 8.542, 23.785], [8.208, 1.997, 23.407], [2.956, 3.294, 23.778], [7.996, 6.255, 15.715], [2.95, 5.81, 18.074], [9.957, 3.293, 23.783], [4.707, 0.524, 22.019], [9.618, 7.007, 19.95], [6.649, 4.162, 16.482], [9.855, 8.808, 17.946], [6.402, 1.226, 16.187], [2.777, 0.544, 18.724], [3.388, 7.943, 15.641], [4.71, 5.776, 22.014], [1.521, 4.224, 17.782], [6.456, 3.293, 23.773], [4.435, 10.27, 18.024], [2.956, 9.91, 22.312], [6.299, 0.248, 18.381], [2.963, 6.099, 23.831], [6.492, 4.552, 20.175], [8.21, 0.52, 22.023], [10.159, 4.41, 20.217], [1.59, 1.69, 14.885], [1.558, 7.189, 18.351], [2.958, 0.854, 23.834], [9.892, 9.777, 20.147], [1.206, 0.522, 22.024], [4.705, 3.25, 21.819], [6.457, 9.911, 22.311], [2.37, 9.604, 19.96], [6.46, 6.1, 23.83], [6.712, 9.814, 20.101], [8.214, 3.244, 21.821], [8.21, 5.773, 22.019], [8.088, 2.612, 16.93], [4.794, 3.515, 19.685], [4.706, 2.0, 23.403], [4.711, 7.246, 23.409], [9.958, 6.098, 23.835], [9.959, 4.659, 22.307], [8.28, 1.102, 18.355], [1.21, 7.245, 23.414], [5.811, 2.252, 18.546], [6.461, 8.542, 23.783], [0.78, 1.546, 18.906], [4.709, 8.498, 21.827], [6.455, 0.853, 23.832], [10.057, 0.332, 17.862], [6.937, 1.852, 11.774], [3.466, 10.153, 15.236], [5.405, 1.217, 13.116], [6.433, 7.282, 16.916], [5.344, 8.24, 15.188], [3.068, 1.861, 16.848], [3.737, 3.646, 14.813], [0.0, 4.788, 11.148], [7.201, 9.106, 17.594], [1.551, 10.34, 17.004], [3.237, 2.374, 12.692], [10.408, 6.795, 16.31], [7.364, 6.793, 18.808], [8.463, 0.702, 13.191], [4.973, 2.925, 16.428], [10.043, 2.316, 13.983], [4.918, 5.952, 13.141], [5.637, 10.395, 14.708], [4.272, 7.224, 17.361]]}, "structure_after_r2SCAN": {"cell_angstrom": [10.5, 10.5, 29.0], "elements": "O O O Si O O Si O O Si Si Si O O Si Si O Si O Si O Si Si Si O O Si O Si O O O Si Si O O Si O O Si O O Si O O O O O O O O O O Si O Si Si O O Si O O O O O O O O Si O O O O O O O Hf Hf Hf Hf Hf Hf O Hf O Hf O O O O Hf O Hf O O O Hf O O Hf O O O O O O Hf Hf O O O O Hf Hf O O O O O O O O O O Hf O O O O O Hf Hf Hf Hf O Hf O Hf O O O O O Hf Lu O O Lu O O O O O O Sr Sr O O Lu Lu Lu Lu O", "tags": "1001000010000011101111011111001000101000010000101111001100011000011101012112222121111112122211222211221111112121212121112122212122112222121212211111111111111111111", "positions_angstrom": [[10.033, 9.791, 11.375], [1.394, 6.51, 7.42], [8.62, 4.161, 5.163], [0.997, 6.01, 10.633], [8.257, 10.079, 8.702], [5.277, 7.773, 5.634], [3.845, 8.242, 6.202], [9.301, 0.424, 6.601], [3.468, 7.456, 13.442], [4.896, 7.31, 8.913], [1.675, 0.043, 8.788], [8.517, 4.153, 8.291], [9.757, 8.275, 7.334], [2.667, 0.768, 7.751], [7.171, 9.236, 9.768], [7.567, 4.681, 14.855], [6.533, 4.557, 13.646], [6.628, 7.547, 6.488], [4.595, 5.903, 9.594], [1.011, -0.044, 11.631], [3.904, 2.995, 9.857], [7.588, 7.279, 11.848], [4.367, 3.67, 6.205], [1.927, 7.884, 13.11], [7.38, 10.305, 11.039], [8.68, 3.278, 11.999], [8.977, 4.658, 11.248], [7.914, 7.911, 10.35], [2.022, 5.938, 6.037], [6.277, 7.185, 8.055], [6.064, 6.958, 12.087], [3.202, 4.806, 6.071], [3.911, 0.792, 6.741], [8.727, 9.536, 7.252], [6.337, 2.239, 9.764], [3.847, 7.892, 7.806], [8.611, 9.927, 12.141], [3.892, 2.138, 5.782], [4.679, 3.568, 7.795], [0.535, 7.675, 8.14], [0.061, 2.708, 6.331], [8.654, 3.468, 14.812], [7.195, 4.681, 5.833], [7.486, 8.92, 6.42], [1.434, 8.998, 8.384], [0.747, 5.16, 5.321], [1.395, 7.911, 14.646], [3.81, 9.864, 5.96], [0.241, 7.012, 9.596], [5.556, 8.767, 9.662], [8.557, 6.003, 12.056], [0.86, 1.435, 12.17], [7.202, 4.192, 7.371], [10.064, 4.243, 5.982], [8.107, 8.541, 12.839], [3.691, 4.63, 10.196], [5.148, 2.332, 8.723], [7.341, 6.294, 5.772], [0.371, 0.977, 8.587], [2.575, 0.664, 15.547], [2.042, 0.072, 10.345], [2.702, 7.331, 5.448], [9.688, 4.899, 7.434], [8.979, 2.593, 8.407], [5.714, 4.137, 5.355], [2.218, 5.235, 9.895], [3.926, 4.585, 11.778], [8.278, 4.744, 9.762], [9.943, 1.676, 7.456], [1.378, 6.873, 11.961], [5.21, 1.019, 7.736], [1.821, 9.415, 12.573], [10.149, 0.768, 23.456], [4.492, 4.208, 17.502], [9.851, 1.439, 15.921], [1.4, 3.161, 21.44], [3.152, 4.578, 21.921], [1.4, 1.915, 23.027], [8.406, 7.16, 23.031], [0.945, 8.18, 19.39], [6.652, 4.579, 21.92], [8.554, 5.136, 19.276], [2.827, 5.833, 15.735], [8.434, 8.458, 19.121], [3.127, 4.688, 19.701], [2.226, 3.772, 15.495], [0.745, 4.124, 14.384], [8.411, 8.409, 21.448], [8.956, 4.062, 17.684], [1.401, 5.688, 21.64], [10.152, 9.824, 21.934], [1.403, 8.41, 21.447], [1.474, 3.286, 19.302], [3.356, 2.121, 19.406], [10.156, 8.456, 23.41], [3.151, 8.458, 23.404], [8.401, 1.913, 23.026], [3.149, 3.211, 23.396], [8.071, 6.163, 15.286], [3.178, 5.728, 17.819], [10.15, 3.209, 23.401], [4.9, 0.44, 21.637], [9.848, 6.922, 19.59], [6.786, 4.118, 16.204], [10.035, 8.722, 17.592], [6.593, 1.11, 15.862], [2.962, 0.48, 18.383], [3.485, 7.907, 15.513], [4.903, 5.692, 21.632], [1.666, 4.215, 17.461], [6.649, 3.209, 23.391], [4.602, 10.194, 17.65], [3.149, 9.826, 21.93], [6.478, 0.139, 18.007], [3.156, 6.015, 23.449], [6.668, 4.486, 19.788], [8.403, 0.436, 21.641], [10.353, 4.325, 19.844], [1.795, 1.654, 14.554], [1.778, 7.15, 17.924], [3.151, 0.77, 23.452], [10.098, 9.7, 19.766], [1.399, 0.438, 21.642], [4.898, 3.166, 21.437], [6.651, 9.827, 21.929], [2.572, 9.526, 19.592], [6.653, 6.016, 23.448], [6.901, 9.725, 19.728], [8.407, 3.161, 21.439], [8.404, 5.689, 21.637], [8.243, 2.54, 16.671], [5.0, 3.408, 19.294], [4.9, 1.916, 23.021], [4.904, 7.162, 23.027], [10.152, 6.014, 23.453], [10.153, 4.576, 21.925], [8.464, 0.993, 18.027], [1.403, 7.161, 23.032], [6.048, 2.165, 18.18], [6.654, 8.458, 23.401], [0.972, 1.483, 18.546], [4.902, 8.414, 21.445], [6.649, 0.769, 23.45], [10.242, 0.246, 17.53], [7.015, 1.938, 11.76], [3.672, 10.119, 14.928], [5.464, 1.214, 13.006], [6.586, 7.161, 16.602], [5.425, 8.08, 14.97], [3.253, 1.83, 16.514], [3.918, 3.679, 14.441], [0.074, 4.77, 11.065], [7.37, 9.012, 17.208], [1.752, 10.278, 16.659], [3.286, 2.243, 12.413], [10.501, 6.509, 16.083], [7.601, 6.715, 18.453], [8.485, 0.698, 13.111], [5.165, 2.808, 15.981], [10.175, 2.293, 13.811], [4.832, 5.718, 13.242], [5.858, 10.223, 14.409], [4.475, 7.151, 17.193]]}, "run_times": ["melt and quench of 2 cells with the learned potential PET-MAD, 64 runs (163 atoms): 2,035 to 5,457 s each on 4 vCPUs (AMD EPYC, Intel Xeon).", "r²SCAN relaxation, 127 runs (163 atoms): 138 to 1,285 s each on 16 vCPUs (AMD EPYC, Intel Xeon).", "HSE06 single point, 4 runs (163 atoms): 678 to 1,212 s each on 16 vCPUs (Intel Xeon)."]}